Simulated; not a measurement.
{"formula": "Ag2InBS4", "space_group": "I-4", "property": "self-trapping of a carrier as a small polaron", "of": {"carrier": "electron"}, "method": {"name": "r²SCAN supercell at one k-point, searched from several distortions in PBEsol, with the carrier's self-interaction avoided by taking its energy from an orbital of the distorted, neutral cell and its forces from a run with a twentieth of it, and corrected for the cell's size", "program": "VASP 6.6.1, with our DFT code for the permittivities, and pydefect 0.10.1 for the correction", "known_error": "In 34 cases in oxides and halides, of which only three were free holes, it agreed with measurement on whether a carrier traps itself."}, "notes": ["A starting distortion around a single atom was calculated for In, and for no other element.", "Only a few of the crystal's bonds and sites were distorted, so a trap elsewhere isn't ruled out.", "The remaining notes are on the crystal's structure and ground state.", "r²SCAN puts Cu's and Ag's filled d levels too high, so such a compound's gap is typically 0.6 to 1.1 eV too narrow, and can close."], "structure": {"cell": {"a": 5.657, "c": 10.108}, "sites": [["Ag", "2a", 0, 0, 0], ["Ag", "2c", 0, 0.5, 0.25], ["In", "2b", 0, 0, 0.5], ["B", "2d", 0, 0.5, 0.75], ["S", "8g", 0.1993, 0.2954, 0.6437]], "relaxed_in": "r²SCAN", "starting_structure": "a calculated one, made by putting other elements into a structure from the Materials Project or the Crystallography Open Database and relaxing it with the learned potential PET-OMat"}, "values": {"trapping_energy_eV": 0.0}, "ground_state": {"method": "r²SCAN", "program": "our DFT code", "energy_above_hull_meV_per_atom": 23, "magnetic_order": "none"}, "notes_on_the_results": {"notes": ["The supercell has 48 atoms, and its images lie 10.3 Å apart. In that cell, at one mean-value k-point, away from Γ, VASP relaxed one starting distortion with PBEsol, and then with r²SCAN the lowest that stayed localised. In r²SCAN, at that k-point, the undistorted cell's lowest empty orbital is 56% on S, 23% on In and 17% on Ag, counting only what lies within spheres about the atoms, which would miss much of it if it is s-like.", "No self-trapped electron was found. Held on a single In (one with 4 S neighbours), it costs 0.51 eV more than a free electron at the conduction-band bottom, and is on the verge of spreading out. So the trapping energy is given as 0. A large polaron, wider than the cell, isn't ruled out."]}, "run_times": {"this_property": ["Our DFT code, r²SCAN single point (8 atoms, 4×4×4 k-mesh): 4 s on 4 vCPUs (AMD EPYC 9R45).", "Our DFT code, r²SCAN DFPT Γ-point phonons, permittivity and Born charges with their ground state (8 atoms, 5×5×5 k-mesh, further k-points of its own for the field's response): 37 s on 16 vCPUs (AMD EPYC).", "pydefect, finite-size charge corrections, 2 runs: 2 s each on 4 vCPUs (Intel Xeon)."]}}